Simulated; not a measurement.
{"material": "amorphous Si₂₅Sb₇Te₆₈", "nominal_atomic_percent": {"Sb": 7.0, "Si": 25.0, "Te": 68.0}, "how_its_cells_were_made": "A learned potential (a NEP) cooled 6 melts of about 100 atoms (starting temperature 1200 K) at 0.7 K/ps, under 0.3 GPa, and another, PET-MAD, annealed them. VASP, in r²SCAN+rVV10 without spin, then relaxed each glass's atoms and volume at 0 K. The melts were cooled under a load, which was chosen to bring six trial glasses near their measured densities. So fast a quench leaves more disorder than a real glass has, and the composition may really crystallise or unmix.", "cell": "Number 1 of 6. One cell's values scatter about the glass's.", "atoms_in_the_cell": {"Sb": 6, "Si": 25, "Te": 67}, "structure": {"method": "A learned potential's quench, last relaxed in r²SCAN+rVV10 by our DFT code.", "cubic_cell_side_angstrom": 15.198, "positions_angstrom": {"Sb": [[14.29, 4.37, 10.67], [9.93, 13.1, 14.06], [1.77, 1.52, 4.74], [0.28, 10.27, 4.53], [5.19, 7.62, 8.38], [3.72, 8.25, 14.74]], "Si": [[5.42, 11.27, 7.78], [9.38, 1.61, 4.36], [3.3, 14.1, 7.07], [1.03, 7.53, 1.81], [9.6, 6.71, 6.1], [15.04, 10.75, 15.0], [8.57, 7.04, 2.23], [14.88, 7.11, 15.14], [4.15, 2.31, 12.55], [12.1, 7.75, 8.81], [7.56, 10.06, 15.09], [8.91, 6.74, 13.69], [10.89, 2.71, 2.91], [13.57, 12.58, 12.26], [5.71, 1.08, 4.94], [6.03, 11.67, 14.34], [6.41, 5.23, 11.78], [2.65, 5.57, 12.28], [3.93, 14.61, 14.71], [8.53, 2.92, 6.19], [12.74, 14.79, 3.69], [14.39, 12.89, 0.7], [3.27, 10.43, 7.12], [10.06, 5.85, 11.86], [11.25, 5.05, 6.34]], "Te": [[13.69, 9.72, 8.92], [9.63, 3.35, 0.83], [9.36, 11.36, 1.03], [13.74, 14.42, 14.01], [14.03, 13.35, 9.97], [9.9, 11.98, 9.71], [5.7, 1.11, 14.14], [2.57, 8.68, 8.76], [4.9, 13.5, 8.89], [1.86, 9.95, 1.23], [4.37, 14.14, 4.76], [14.74, 7.56, 3.84], [8.09, 8.97, 12.86], [11.45, 11.2, 12.59], [4.35, 3.2, 4.36], [8.97, 1.86, 12.54], [6.33, 9.89, 9.67], [1.91, 5.97, 5.51], [11.93, 4.76, 3.92], [10.36, 7.13, 0.5], [9.85, 8.48, 7.89], [12.86, 1.42, 7.19], [3.14, 6.29, 1.85], [5.08, 13.01, 1.08], [11.96, 7.44, 11.34], [7.48, 12.85, 12.65], [9.72, 8.27, 4.12], [6.76, 1.44, 7.21], [7.46, 5.31, 6.02], [1.88, 4.73, 10.06], [5.85, 8.32, 5.75], [0.17, 3.8, 4.99], [8.19, 6.01, 10.16], [6.5, 8.51, 1.59], [7.36, 0.85, 3.04], [2.18, 1.03, 11.67], [14.02, 1.69, 9.72], [8.57, 0.7, 10.11], [8.56, 13.34, 7.63], [1.25, 7.57, 13.1], [3.02, 13.61, 12.58], [3.91, 4.5, 6.8], [0.28, 10.95, 12.54], [1.53, 12.28, 7.0], [2.33, 1.15, 7.52], [13.23, 9.03, 0.1], [13.31, 6.0, 7.43], [13.29, 10.5, 6.32], [10.34, 3.25, 7.93], [3.41, 4.09, 14.17], [13.47, 5.05, 14.82], [7.85, 4.59, 2.55], [5.47, 3.23, 10.6], [7.34, 11.36, 6.12], [2.16, 0.72, 0.78], [11.1, 3.58, 12.19], [3.06, 9.27, 4.88], [11.14, 14.41, 10.05], [14.57, 14.92, 5.49], [10.63, 14.73, 5.14], [14.98, 3.29, 13.21], [4.64, 7.11, 11.79], [12.64, 12.52, 2.52], [7.06, 5.08, 14.2], [4.12, 10.76, 13.0], [1.09, 13.8, 2.15], [12.82, 1.4, 1.95]]}}, "density": {"method": "The volume that VASP's r²SCAN+rVV10 gave after the learned potential's quench.", "known_error": "It was about 4% under the measured density in 32 chalcogenide glasses and films.", "g_per_cm3": 4.72}, "thermal_conductivity": {"method": "Calculated by the harmonic theory of Allen and Feldman, in r²SCAN+rVV10 without spin, by our plane-wave PAW DFT code. That relaxed the cell's atoms again at its volume, to 0.003 eV/Å, and found its force constants by perturbation theory, at 300 eV and Γ. They were interpolated to 4×4×4 wavevectors. The long-ranged forces of the Born charges are left out in this cell, where the filled and empty levels at that k-point, which may be a defect's, lie within 0.5 eV, and the levels there are smeared by 0.05 eV. A mode's diffusivity sums its couplings to the others by the heat flux, and we gave that sum's delta function a Gaussian's standard deviation of 0.32 meV, which is four spacings of the lower half of the modes. The modes have Bose–Einstein statistics, and the structure is frozen at every temperature. Anharmonicity, the long free paths of sound waves, any electrons' heat and a film's interfaces are left out.", "known_error": "It usually reads low, and it failed its check on changes. For about 35 chalcogenide glasses and films at room temperature, it gave a median of about 0.75 of the measured value, and 0.6 to 1.15 for eight in ten. Most bulk selenides read about 0.7, as did Ge₂Sb₂Te₅, the best-measured film, while one laboratory's films and two Te-rich glasses mostly read high. It followed the changes among bulk Ge–Ga–Se glasses, but among like tellurides it did worse than assuming none. Other temperatures are unchecked, and many such glasses soften or crystallise below 600 K.", "at_300_k_w_per_m_k": 0.113, "along_x_y_and_z_at_300_k_w_per_m_k": [0.12, 0.13, 0.0886], "by_temperature_w_per_m_k": {"100 K": 0.104, "150 K": 0.109, "200 K": 0.111, "250 K": 0.112, "300 K": 0.113, "400 K": 0.114, "500 K": 0.114, "600 K": 0.114}}, "run_times": ["r²SCAN+rVV10 relaxation, perturbation theory and Allen–Feldman sums in our DFT code (98 atoms): 945 s on 16 vCPUs (AMD EPYC)."]}